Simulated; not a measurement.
{"formula": "LiSrTeI", "space_group": "R-3m", "property": "spin–orbit splittings at the band edges", "method": {"name": "r²SCAN with spin–orbit coupling", "program": "dft", "known_error": "In our tests on 11 semiconductors with no atom heavier than tellurium, r²SCAN's split-off energies were typically 5% under the measured ones (in Carrier and Wei, arXiv:cond-mat/0403409), while its gaps are usually too narrow, and its spin splittings have had only one test against measurement (Sakano et al., arXiv:1205.3005)."}, "notes": ["The bands, and so the gap, were made self-consistent with spin–orbit coupling, with no atom moved.", "The crystal has an inversion, which with time reversal keeps every level twofold, so no band's spins are split.", "Coordinates of k are in the reciprocal axes of the conventional cell.", "The remaining notes are on the crystal's structure and ground state.", "The gap in r²SCAN+rVV10 is typically 20 to 30% too narrow, by our tests.", "With spin–orbit coupling a gap in r²SCAN+rVV10 is usually too narrow, so it needn't be nearer the real one than the gap without."], "caution": "Some of these results are doubtful; see the notes after them.", "values": {"r²SCAN_gap_without_the_coupling_eV": 3.21, "r²SCAN_gap_with_the_coupling_eV": 2.94, "valence_top_at": "Γ", "conduction_bottom_at": "zone-boundary point k = (0, 0.5, 1)", "valence_spin_splitting_meV": 0, "valence_spin_splitting_coefficient_α_eV_Å": 0, "conduction_spin_splitting_meV": 0, "conduction_spin_splitting_coefficient_α_eV_Å": 0}, "structure": {"cell": {"a": 4.671, "c": 44.066}, "sites": [["Li", "6c", 0, 0, 0.1881], ["Sr", "6c", 0, 0, 0.4134], ["Te", "6c", 0, 0, 0.1246], ["I", "6c", 0, 0, 0.295]], "relaxed_in": "r²SCAN+rVV10", "starting_structure": "a calculated one from the Alexandria database"}, "ground_state": {"method": "r²SCAN+rVV10", "program": "dft", "energy_above_hull_meV_per_atom": 31, "magnetic_order": "none"}, "notes_on_the_results": {"notes": ["Without the coupling, the valence edge at Γ has three levels within 110 meV. With it, the second pair of levels there lies 68 meV lower than the first, and the third 304 meV lower. The closest fit to one threefold level has a split-off energy of 252 meV. That doesn't count as a value, since without the coupling another level lies only 178 meV beyond them, and may be among those pairs.", "Without the coupling, the conduction edge isn't a threefold level that lies clear of the other bands, so it gets no split-off energy."]}, "run_times": {"this_property": ["r²SCAN single point, 2 runs (8 atoms): 4 s (49 k-points) and 6 s (128 k-points) on 4 vCPUs (AMD EPYC).", "r²SCAN single point with band energies, 2 runs (8 atoms, 49 k-points): 10 s (bands at 35 k-points) and 10 s (bands at 13 k-points) on 4 vCPUs (AMD EPYC).", "r²SCAN+SOC single point with band energies (8 atoms, 49 k-points, with a search for the band edges over many further k-points): 11 s on 16 vCPUs (Intel Xeon).", "Together these used 4.9 vCPU-minutes."]}}